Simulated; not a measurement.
{"material": "A free film of polar orthorhombic (Pca2₁) Hf0.5Zr0.5O2 with (011) faces, 5 layers of cations thick, at its crystal's own lattice, bare", "series": ["A free film of polar orthorhombic (Pca2₁) Hf0.5Zr0.5O2 with (011) faces, at its crystal's own lattice, bare. What changes is the thickness.", "A free film of a compound in the phase polar orthorhombic (Pca2₁) with (011) faces, 5 layers of cations thick, at its crystal's own lattice, bare. What changes is the compound.", "A free film of Hf0.5Zr0.5O2 with faces that come from the fluorite cube's {110}, 5 layers of cations thick, at its crystal's own lattice, bare. What changes is the phase and its face."], "method": "Plane-wave PAW DFT in VASP 6.6.1, with static nuclei and a 600 eV cutoff, on a neutral periodic film of Zr5Hf5O20 with 14 Å of vacuum and a dipole correction. It was cut from the crystal's r²SCAN+rVV10 structure (indexed on a cell of 5.248, 5.039 and 5.061 Å at 90.0°, 90.2° and 90.0°), with a face of 5.248 × 7.142 Å at 89.9°. Hf and Zr fill alternate planes, which cross the film. Energies are on a 2×1 k-mesh that is shifted off Γ. Levels are on a 2×2 one with Γ, which can miss a band's edge, and so are HSE06's energies, as differences from r²SCAN+rVV10's. One-shot HSE06 is HSE06's energy and levels on r²SCAN+rVV10's orbitals, without self-consistency. There is no vibrational energy, substrate or electrode. The learned potential PET-MAD, with an electrostatic term of ours, relaxed 948 arrangements of a face on 2 cuts between the layers of cations, with the inside held, and then 25 whole films. It also relaxed 10 starts made from the forms that like films take at another thickness or strain, in a smaller cell or in a like compound, or from its own with Hf and Zr exchanged. With steps from PET-MAD, r²SCAN+rVV10 relaxed 5 structures, and this is the lowest that keeps the phase. The others ended -0.01, +0.08, +0.16 and -0.32 eV from it. No larger cell was searched, and no other phase unless this film or a like one fell into it. Every atom was free, with no symmetry. The other functionals' values are single points on that structure and on its crystal's. By our own marks, a film keeps its phase if at most a twentieth of its middle layers' bonds break, as few are new, and as vectors they lie within 0.35 Å of the crystal's on average. A bond that moves by over 1.2 Å counts as broken.", "known_errors": ["r²SCAN+rVV10's bare surface energies, as means over Wulff shapes, against 17 measured on oxides, nearly all by calorimetry on powders: 28% off on average (our mark is 25%), and 7 are too large in size; the changes between them are 79% off (mark 50%), and 37 of 49 go the right way. This missed our marks. The measurements disagree too: monoclinic ZrO2 has 3.45 J/m² by its heat of solution (Radha et al., 2009), and 1.93 by that of adsorbing water (Drazin and Castro, 2015).", "r²SCAN+rVV10's shifts of the outer atoms, against 18 from diffraction on TiO2, Al2O3, MgO and ZnO: 64% off on average (our mark is 40%), and 12 are too large in size; 16 of 18 have the right sign. This missed our marks.", "The crystals' ionisation energies in HSE06, one-shot or self-consistent, against 9 from photoemission on oxides and GaN: 7% off on average (our mark is 10%), and 3 are too large in size; the changes between them are 71% off (mark 50%), and 24 of 27 go the right way. This missed our marks.", "A search with twice the effort, from another seed, found a lower form, by over 0.02 J/m², in 0 of 40 bare films that keep their phase. The largest gain was 0.00 J/m², or 0% of their mean surface energy.", "The records give the forms so found, but a film with no such start may have missed as much.", "In PBEsol, Quantum ESPRESSO's energies for each area differ from VASP's by 1.1% on average, in 82 of our bare films.", "On average over the 306 of our bare Hf0.5Zr0.5O2 films that had both, one-shot HSE06 differs from self-consistent HSE06 by 0.2% in the energy for each area, +0.05 eV (+0.6%) in the ionisation energy and +0.13 eV (+2.4%) in the gap."], "doubts": ["Some of these results are doubtful; see the notes after them."], "thickness_at_the_crystal's_density_nm": 0.89, "r²SCAN+rVV10_phase": "Of the 39 bonds that its middle has as cut, it has broken 0, and it has made 1 new. As vectors they lie 0.20 Å from the crystal's. The coordination there is 6.4. So it keeps its phase. It is only metastable, as another film that was found lies 0.32 eV a cell (32 meV per cation) lower in r²SCAN+rVV10, at the same lattice. Of the 39 bonds that that one's middle has as cut, it has broken 4, and it has made 4 new. As vectors they lie 0.54 Å from the crystal's. The coordination there is 6.2. So it has left its phase, as it was cut. Of the compound's crystals that we calculated, each turned and strained to fit, the nearest to its middle is tetragonal (P4₂/nmc), with the atoms a root-mean-square 0.30 Å off, and the next is polar orthorhombic (Pca2₁), at 0.46 Å. That is no close fit.", "energies": {"about": "The film's energy over that of its crystal, for the area of its two faces, so it's their mean.", "excess_energy_J_per_m2": {"r²SCAN+rVV10": 2.019, "r²SCAN": 1.775, "PBEsol": 1.667, "LDA": 1.896, "one-shot HSE06": 1.652, "HSE06": 1.646, "spread_as_percent_of_the_main_value": 18}, "the_compound's_usual_phase": "monoclinic (P2₁/c)", "the_film's_energy_over_that_phase's_crystal_meV_per_cation": {"r²SCAN+rVV10": 983.5, "r²SCAN": 885.2, "PBEsol": 835.1, "LDA": 930.2, "one-shot HSE06": 838.9, "HSE06": 836.6}, "its_own_crystal's_part_of_that_meV_per_cation": {"r²SCAN+rVV10": 38.7, "r²SCAN": 54.6, "PBEsol": 55.2, "LDA": 43.3, "one-shot HSE06": 66.1, "HSE06": 66.5}}, "r²SCAN+rVV10_stress": {"about": "The film's stress beyond its crystal's, as the mean of its two faces. It's positive where a face would shrink, and x is along the cell's first axis.", "excess_stress_N_per_m": {"xx": -0.46, "yy": 3.4, "xy": -1.53}}, "r²SCAN+rVV10_polarisation": {"the_crystal's_bound_charge_by_formal_charges": "0.91 e on each face of the cell (39 μC/cm²), positive on the bottom", "cations'_mean_shift_against_the_anions_along_x_y_and_the_normal_A": {"in_the_crystal": [0.016, 0.204, -0.203], "in_the_film's_middle": [0.024, 0.27, -0.054]}, "about_that_shift": "The film's is the crystal's, plus the mean change in each middle cation's offset from the centre of the 8 anions that are its nearest in the unstrained crystal. ", "that_shift_in_the_middle_along_the_crystal's_as_percent_of_it": 80}, "levels_eV": {"the_top's_vacuum_over_the_bottom's": {"r²SCAN+rVV10": 1.42, "r²SCAN": 1.42, "PBEsol": 1.3, "LDA": 1.3, "HSE06": 1.54}, "about_the_edges": "Against the vacuum beside each face. The film's own edges are its last filled and first empty levels, wherever in the film they lie. The crystal's edges are those of the bulk, placed by the mean potential at the middle layers' cations, so they leave out surface states and confinement.", "the_film's_own_edges": {"r²SCAN+rVV10": {"top": {"ionisation_energy": 6.29, "electron_affinity": 3.18}, "bottom": {"ionisation_energy": 4.86, "electron_affinity": 1.76}, "gap": 3.11}, "one-shot HSE06": {"top": {"ionisation_energy": 7.04, "electron_affinity": 2.84}, "bottom": {"ionisation_energy": 5.62, "electron_affinity": 1.42}, "gap": 4.2}, "HSE06": {"top": {"ionisation_energy": 6.99, "electron_affinity": 3.02}, "bottom": {"ionisation_energy": 5.45, "electron_affinity": 1.49}, "gap": 3.96}}, "the_crystal's_edges": {"r²SCAN+rVV10": {"top": {"ionisation_energy": 7.03, "electron_affinity": 2.45}, "bottom": {"ionisation_energy": 5.61, "electron_affinity": 1.03}, "gap": 4.58}, "one-shot HSE06": {"top": {"ionisation_energy": 7.79, "electron_affinity": 1.99}, "bottom": {"ionisation_energy": 6.36, "electron_affinity": 0.57}, "gap": 5.79}, "HSE06": {"top": {"ionisation_energy": 7.79, "electron_affinity": 2.08}, "bottom": {"ionisation_energy": 6.25, "electron_affinity": 0.54}, "gap": 5.71}}}, "r²SCAN+rVV10_structure": {"about": "Coordinations are Hoppe's effective ones, with their weighted bond lengths. An anion's charge is Bader's, with its hydrogens'. A face's anions are those down to 1.2 Å under its outer layer of cations.", "space_group_within_0.05_A": "P1", "its_cut_leaves_two_like_faces": false, "the_crystal": {"coordination": 6.8, "bond_A": 2.139, "bader_charge_e": 2.67, "anions": ["4 O on 3 cations at 2.11 Å, -1.33 e", "4 O on 4 cations at 2.18 Å, -1.34 e"]}, "layers_of_cations_from_the_top": {"coordination": [5.2, 6.4, 6.4, 6.7, 5.3], "bond_A": [2.084, 2.138, 2.119, 2.147, 2.075], "bader_charge_e": [2.61, 2.66, 2.65, 2.66, 2.58]}, "spacings_between_them_A": [1.56, 1.86, 1.974, 1.382], "their_changes_from_the_crystal's_percent": [-13.0, 4.7, 10.0, -22.2], "each_face's_anions_and_any_foreign_ones_inside": {"top": ["2 O on 2 cations at 2.00 Å, -1.24 e", "3 O on 3 cations at 2.12 Å, -1.31 e"], "bottom": ["1 O on 2 cations at 2.01 Å, -1.28 e", "3 O on 3 cations at 2.15 Å, -1.32 e"]}, "cell_A": [[5.248, 0.0, 0.0], [0.018, 7.142, 0.0], [0.0, 0.0, 22.0]], "fractional_positions": {"O": "0.0733 0.7416 0.6820; 0.2108 0.2528 0.6571; 0.6176 0.6269 0.6496; 0.7420 0.2033 0.6468; 0.3439 0.9653 0.5932; 0.2442 0.5144 0.5755; 0.8515 0.8979 0.5723; 0.7553 0.4616 0.5591; 0.1328 0.2252 0.5155; 0.6155 0.1457 0.4923; 0.2245 0.7516 0.4880; 0.7217 0.7111 0.4788; 0.8482 0.3832 0.4207; 0.3083 0.4722 0.4149; 0.2566 0.0139 0.4099; 0.7612 0.9737 0.3970; 0.6906 0.6302 0.3402; 0.1781 0.7468 0.3290; 0.2653 0.2390 0.3221; 0.7792 0.2317 0.3180", "Hf": "0.0289 0.9954 0.6466; 0.5242 0.7237 0.5685; 0.0253 0.5009 0.4946; 0.5335 0.2306 0.3965; 0.0383 0.0142 0.3348", "Zr": "0.9560 0.4932 0.6463; 0.4681 0.2467 0.5826; 0.9533 0.9946 0.4874; 0.4749 0.7454 0.4060; 0.0067 0.4727 0.3420"}}, "notes_on_the_results": {"doubts": ["By formal charges, the crystal's polarisation and any moved ions leave over 11 μC/cm² on each face. So its energy and stress include those of the field and the changed polarisation throughout it, and aren't its faces' own.", "No barrier towards the lower film was calculated, so this one may only rest on a shoulder on the way there."]}, "run_times": ["a crystal's r²SCAN+rVV10 relaxation in VASP, with steps from PET-MAD, 5 runs (12 to 24 atoms): 246 to 776 s each on 16 vCPUs (AMD EPYC, Intel Xeon).", "a search of the faces with the learned potential PET-MAD, 2 runs (30 atoms): 285 to 867 s each on 16 vCPUs (AMD EPYC, Intel Xeon).", "a film's r²SCAN+rVV10 relaxation in VASP, with steps from PET-MAD, 5 runs (30 atoms): 296 to 555 s each on 16 vCPUs (AMD EPYC).", "relaxations with the learned potential PET-MAD (30 atoms): 57 s on 8 vCPUs (AMD EPYC).", "a film's single points in VASP, in r²SCAN+rVV10, r²SCAN, PBEsol and the LDA, with Bader's charges by critic2 (30 atoms): 220 s on 16 vCPUs (Intel Xeon).", "a film's one-shot HSE06 single point in VASP, after one in r²SCAN+rVV10 (30 atoms): 434 s on 16 vCPUs (AMD EPYC).", "a film's HSE06 single point in VASP, after one in r²SCAN+rVV10 (30 atoms): 1,870 s on 16 vCPUs (Intel Xeon).", "a crystal's single points in VASP, in r²SCAN+rVV10, r²SCAN, PBEsol and the LDA, with Bader's charges by critic2 (12 atoms): 135 s on 8 vCPUs (AMD EPYC).", "a crystal's one-shot HSE06 single point in VASP, after one in r²SCAN+rVV10, 3 runs (12 atoms): 174 to 210 s each on 8 vCPUs (AMD EPYC).", "a crystal's HSE06 single point in VASP, after one in r²SCAN+rVV10, 3 runs (12 atoms): 929 to 1,441 s each on 32 vCPUs (AMD EPYC).", "a crystal's single points in VASP, in r²SCAN+rVV10, r²SCAN, PBEsol and the LDA, with Bader's charges by critic2, 2 runs (12 atoms): 169 to 322 s each on 16 vCPUs (AMD EPYC)."]}